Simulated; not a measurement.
{"formula": "BaSr3Ge2", "space_group": "Pmc2_1", "property": "electric field gradients and quadrupole couplings", "method": {"name": "r²SCAN", "program": "dft", "known_error": "In our tests on 74 crystals, 83 quadrupole couplings of various elements lay typically 10% from the measured ones, and within 25% four times in five, though small ones can be far off."}, "notes": ["The gradients are for atoms at rest. Vzz is the tensor's principal value of largest size. A coupling is the size of eQVzz/h, for the isotope's tabulated quadrupole moment Q (Stone, IAEA, INDC(NDS)-0833, 2021). A site's number counts its element's sites in the structure's order."], "caution": "Some of these results are doubtful; see the notes after them.", "values": {"sites": {"Ba": {"Vzz_1e21_V_per_m2": 5.95, "asymmetry": 0.37, "Vzz_axis": "at 18° to its shortest bond (to Ge)", "isotope": "137Ba", "quadrupole_coupling_size_MHz": 33.9, "highest_NQR_line_MHz": 17.3}, "Sr1": {"Vzz_1e21_V_per_m2": 2.49, "asymmetry": 0.22, "isotope": "87Sr", "quadrupole_coupling_size_MHz": 18.4, "highest_NQR_line_MHz": 3.05}, "Sr2": {"Vzz_1e21_V_per_m2": 2.18, "asymmetry": 0.22, "isotope": "87Sr", "quadrupole_coupling_size_MHz": 16.1, "highest_NQR_line_MHz": 2.67}, "Sr3": {"Vzz_1e21_V_per_m2": 2.02, "asymmetry": 0.83, "isotope": "87Sr", "quadrupole_coupling_size_MHz": 14.9, "highest_NQR_line_MHz": 2.33}, "Ge1": {"Vzz_1e21_V_per_m2": 0.97, "asymmetry": 0.42, "isotope": "73Ge", "quadrupole_coupling_size_MHz": 4.6, "highest_NQR_line_MHz": 0.755}, "Ge2": {"Vzz_1e21_V_per_m2": -2.19, "asymmetry": 0.58, "isotope": "73Ge", "quadrupole_coupling_size_MHz": 10.4, "highest_NQR_line_MHz": 1.68}}}, "structure": {"cell": {"a": 5.222, "b": 9.624, "c": 8.385}, "sites": [["Ba", "2a", 0, 0.076, 0], ["Sr", "2a", 0, 0.3323, 0.3714], ["Sr", "2b", 0.5, 0.1735, 0.6665], ["Sr", "2b", 0.5, 0.4254, 0.0426], ["Ge", "2a", 0, 0.3538, 0.7575], ["Ge", "2b", 0.5, 0.1523, 0.2777]], "relaxed_in": "r²SCAN", "starting_structure": "a calculated one from the Alexandria database"}, "ground_state": {"method": "r²SCAN", "program": "dft", "energy_above_hull_meV_per_atom": 4, "magnetic_order": "none"}, "notes_on_the_results": {"notes": ["Where the asymmetry is near 1, Vzz's sign and axis say little.", "The remaining notes are on the crystal's structure and ground state.", "In r²SCAN, a gap as narrow as this crystal's is often half the real one, or less."]}, "run_times": {"this_property": ["r²SCAN single point with electric field gradients (12 atoms, 90 k-points): 26 s on 4 vCPUs (AMD EPYC)."]}}